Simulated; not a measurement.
{"formula": "Rb3Pm2ErS6", "space_group": "C2/m", "property": "refractive index and optical absorption", "method": {"name": "r²SCAN+rVV10 by independent particles, moved to HSE06's gap, without excitons, local fields, phonons or spin–orbit coupling", "program": "our DFT code", "known_error": "We have no test with 4f electrons held in the core, and in our tests on 54 other crystals with direct gaps over 1.2 eV, it missed the refractive index measured below the gap by 3% on average."}, "notes": ["The 4f electrons of Pm and Er are held in the core, so every transition from or to them is missing, and the real crystal can absorb light below these onsets.", "The onsets share the error of HSE06's gap. In our tests on six semiconductors with 4f electrons in the core, HSE06's gap was narrower than the measured one, mostly an edge of absorption, by 0.35 eV on average and by up to 0.6.", "Coordinates of k are in the reciprocal axes of the conventional cell.", "The remaining notes are on the crystal's structure and ground state.", "Pm and Er are calculated as trivalent, with their 4f electrons held in the core, so those moments and levels are left out. Their PAW files are pslibrary's, regenerated with an added f projector that was set by agreement with VASP.", "The gap in r²SCAN+rVV10 is usually too narrow, but the 4f levels that are left out, above all Pr's and Tb's, can really lie inside a wide gap, and make the real one narrower still."], "structure": {"cell": {"a": 7.115, "b": 12.322, "c": 7.979, "beta": 107.3}, "sites": [["Rb", "2a", 0, 0, 0], ["Rb", "4g", 0, 0.3316, 0], ["Pm", "4h", 0, 0.1666, 0.5], ["Er", "2d", 0, 0.5, 0.5], ["S", "4i", 0.2417, 0, 0.6967], ["S", "8j", 0.2275, 0.338, 0.6963]], "relaxed_in": "r²SCAN+rVV10", "starting_structure": "a calculated one from the Alexandria database"}, "values": {"refractive_index_at_long_wavelengths": 2.16, "electronic_permittivity": 4.65, "refractive_index_at_589_nm": 2.26, "refractive_index_at_589_nm_by_polarisation": {"perpendicular to the ab plane": 2.18, "along b": 2.3, "along a": 2.3}, "birefringence_at_long_wavelengths": 0.097, "birefringence_at_589_nm": 0.124, "abbe_number": 15, "onset_of_direct_absorption_at_1_per_μm_eV": 3.7, "onset_above_band_gap_eV": 0.55, "onset_of_direct_absorption_at_10_per_μm_eV": 3.79, "direct_absorption_at_589_nm_per_μm": 0, "efficiency_of_an_ideal_solar_cell_0.5_μm_thick_by_direct_absorption_percent": 0.5}, "ground_state": {"method": "r²SCAN+rVV10", "program": "our DFT code", "energy_above_hull_meV_per_atom": 4, "magnetic_order_without_4f_moments": "none"}, "notes_on_the_results": {"notes": ["Every transition is moved up by 0.63 eV, which makes the least direct gap 3.50 eV, as in HSE06. The band gap in HSE06 is 3.15 eV, and without phonons nothing is absorbed between the two.", "The transition across r²SCAN+rVV10's least direct gap, at a point near k = (0.5, 0.36, −0.47), is forbidden or nearly so: its Kane energy 2|p|²/m is under 0.01 eV. The first transition at that point whose mean Kane energy is 1 eV or more lies 0.27 eV higher.", "The polarisations' onsets lie close together: their spread, from where one reaches 1 per μm to where all do, is 0.02 eV.", "Up to 10 eV, the mean ε₂, smoothed by 0.1 eV, has peaks of 6.4 at 4.5 eV and 7.8 at 7.0 eV.", "Sunlight (AM1.5G) offers 1.2 mA/cm² above the band gap of 3.15 eV, of which a film 500 nm thick on a mirror, with no reflection at its front, absorbs 0.2 by direct transitions. With only the radiative loss of a perfect absorber with that gap, a film's efficiency would be 0.5%. With so indirect a gap a real film also absorbs with a phonon's help, as silicon does, and could be far more efficient."]}, "run_times": {"this_property": ["Our DFT code, HSE06 single point with band energies (12 atoms, 30 k-points, bands at 5 k-points): 3.4 min on 16 vCPUs (Intel Xeon).", "Our DFT code, r²SCAN+rVV10 single point with independent-particle optics (12 atoms, 60 k-points, 30-point k-mesh for the optics, 123 bands, k·p interpolation between the k-points): 2.0 min on 4 vCPUs (Intel Xeon).", "Our DFT code, r²SCAN+rVV10 single point with independent-particle optics (12 atoms, 60 k-points, 1 k-point for the optics, 41 empty bands): 52 s on 4 vCPUs (Intel Xeon).", "Together these used 65 vCPU-minutes."]}}